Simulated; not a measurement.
{"formula": "NaTlGa2Cl8", "space_group": "R-3", "property": "Bader charges", "method": {"name": "r²SCAN+rVV10, with Bader's analysis of the density", "program": "our DFT code", "known_error": "In our tests on over 100 crystals, our DFT code's and VASP's mean charges of an element differed by 0.01 e in the median, and by about 0.3 e at most, in perchlorates, where our DFT code's match a calculation with all the electrons."}, "notes": ["A Bader charge is not an oxidation state: in a salt it's usually smaller, and in an alloy it also counts how the atoms share the space.", "Our own script averages the atoms' charges, and gives any maximum of the density on a bond between two like atoms of a non-metal or metalloid to those atoms.", "The values leave out spin–orbit coupling.", "The remaining notes are on the crystal's structure and ground state.", "Without spin–orbit coupling, the gap in r²SCAN+rVV10 of a halide of Tl or Pb is typically about 10% too narrow.", "With spin–orbit coupling a gap in r²SCAN+rVV10 is usually too narrow, so it needn't be nearer the real one than the gap without."], "values": {"mean_charges_e": {"Na": 0.89, "Tl": 0.82, "Ga": 1.65, "Cl": -0.63}, "mean_basin_volumes_Å3": {"Na": 9.3, "Tl": 32.3, "Ga": 10.8, "Cl": 31.1}}, "structure": {"cell": {"a": 6.339, "c": 26.901}, "sites": [["Na", "3a", 0, 0, 0], ["Tl", "3b", 0, 0, 0.5], ["Ga", "6c", 0, 0, 0.2474], ["Cl", "6c", 0, 0, 0.1664], ["Cl", "18f", -0.0065, 0.3536, 0.9394]], "relaxed_in": "r²SCAN+rVV10", "starting_structure": "a calculated one from the Alexandria database"}, "ground_state": {"method": "r²SCAN+rVV10", "program": "our DFT code", "energy_above_hull_meV_per_atom": 0, "magnetic_order": "none"}, "run_times": {"this_property": ["Our DFT code, r²SCAN+rVV10 single point with Bader charges (12 atoms, 196 k-points): 10 s on 16 vCPUs (Intel Xeon)."]}}